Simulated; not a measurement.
{"formula": "Ba2Pt", "space_group": "P-3m1", "property": "electric field gradients and quadrupole couplings", "method": {"name": "r²SCAN+rVV10", "program": "dft", "known_error": "These runs use's own PAW data, which differ from the ground state's."}, "notes": ["The gradients are for atoms at rest. Vzz is the tensor's principal value of largest size. A coupling is the size of eQVzz/h, for the isotope's tabulated quadrupole moment Q (Stone, IAEA, INDC(NDS)-0833, 2021).", "Spin–orbit coupling is left out, which can move the gradients at and beside Pt. In our tests it moved some heavy elements' by next to nothing, and Bi's in Bi₂Se₃ by over half.", "We haven't compared a gradient at Pt with measurement, so the known error doesn't cover it."], "caution": "Some of these results are doubtful; see the notes after them.", "values": {"sites": {"Ba": {"Vzz_1e21_V_per_m2": -0.06, "asymmetry": 0.0, "isotope": "137Ba", "quadrupole_coupling_size_MHz": 0.327, "highest_NQR_line_MHz": 0.163}, "Pt": {"Vzz_1e21_V_per_m2": -1.67, "asymmetry": 0.0, "Vzz_axis": "along c"}}}, "structure": {"cell": {"a": 4.537, "c": 7.51}, "sites": [["Ba", "2d", "1/3", "2/3", 0.2238], ["Pt", "1a", 0, 0, 0]], "relaxed_in": "r²SCAN+rVV10", "starting_structure": "a calculated one from the Alexandria database"}, "ground_state": {"method": "r²SCAN+rVV10", "program": "dft", "energy_above_hull_meV_per_atom": 0, "magnetic_order": "none"}, "notes_on_the_results": {"notes": ["By Löwdin's projections in the DFT code, Pt's d orbitals hold 9.20 electrons, and dxy + dx²−y² − (dxz + dyz)/2 − dz² is −0.01, with z along the axis of Vzz. These counts move charge from anions to cations, so they compare only between sites with like neighbours, and to about 0.03 electron. A positive imbalance makes Vzz more positive, but uneven p orbitals, which aren't counted, often outweigh it.", "The gradient at Pt is what is left of large parts that cancel.", "At Ba, a coarser mesh of k-points may change the gradient by up to a quarter, or by 0.04 × 10²¹ V/m² where it is small."]}, "run_times": {"this_property": ["r²SCAN+rVV10 single point with electric field gradients (3 atoms, 8,820 k-points): 2.0 min on 4 vCPUs (Intel Xeon).", "r²SCAN+rVV10 single point with electric field gradients on a coarser k-mesh as a check (3 atoms, 3,564 k-points): 34 s on 4 vCPUs (Intel Xeon).", "r²SCAN+rVV10 single point (3 atoms, 1,944 k-points): 24 s on 4 vCPUs (AMD EPYC).", "Together these used 12 vCPU-minutes."]}}